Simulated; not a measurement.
{"formula": "Sc5Pd6Cu", "space_group": "Immm", "property": "orbital make-up of the electronic states", "method": {"name": "r²SCAN, with Löwdin's projections of the states", "program": "our DFT code", "known_error": "In our tests on 61 crystals, our DFT code and VASP agreed within 0.05 eV on a centre and 1 point on a share nine times in ten, but another choice of orbitals often changes a share by 10 to 60% of itself, and typically moves a centre by 0.1 eV, or by 0.3 for an early metal's d and 0.7 for a metal's p."}, "notes": ["Our DFT code projects the states on free atoms' orbitals, made orthogonal by Löwdin's method, and our own script averages over energy, so counts and shares are approximate.", "A shell's centre is the mean energy of the middle 80% of its filled states, over all its element's atoms, and its marks are the means around their 10% and 90% points. Its count includes its share of the bonds, so a formally empty shell has one too.", "Energies are from the Fermi level, and states are counted down to −12 eV, or −17 for Sc 3d. A shell may have gaps between its marks, so its centre is a mean and needn't be a level. Weight in a distant band can pull a mark far out, and the centre too.", "Densities of states are of both spins, and are converged to about 5%, except beside narrow peaks and in dips. Those at the Fermi level are averaged over about 0.1 eV, so beside a steep edge they take in its tail.", "The rest of the states lies in shells that aren't named, such as most elements' outer s, or in no orbital, as between the atoms. Most metals' empty p shells aren't projected on, so their neighbours' counts and shares take in part of that weight.", "The d shell of Sc is wide enough to take in part of the neighbours' states, so its weight in the filled states and at the Fermi level can be too high."], "structure": {"cell": {"a": 4.565, "b": 6.598, "c": 13.581}, "sites": [["Sc", "2a", 0, 0, 0], ["Sc", "4i", 0, 0, 0.3491], ["Sc", "4j", 0.5, 0, 0.1726], ["Pd", "4h", 0, 0.2684, 0.5], ["Pd", "8l", 0, 0.2465, 0.1673], ["Cu", "2d", 0.5, 0, 0.5]], "relaxed_in": "r²SCAN", "starting_structure": "a calculated one from the Alexandria database"}, "values": {"filled_shells": {"Sc 3d": {"electrons_per_atom": 1.7, "centre_eV": -2.61, "lower_mark_eV": -4.7, "upper_mark_eV": -0.3}, "Pd 4d": {"electrons_per_atom": 9.3, "centre_eV": -3.69, "lower_mark_eV": -4.7, "upper_mark_eV": -2.4}, "Cu 3d": {"electrons_per_atom": 9.8, "centre_eV": -2.47, "lower_mark_eV": -3.8, "upper_mark_eV": -1.9}}, "states_at_the_fermi_level_per_eV_per_atom": 0.6, "mean_states_per_eV_per_atom_in_ranges_from_the_fermi_level": {"−1.5 to 0 eV": 0.43, "−0.3 to 0 eV": 0.57, "0 to 0.3 eV": 0.58, "0 to 1.5 eV": 0.91}, "shares_at_the_fermi_level_percent": {"Sc 3d": 51, "Pd 4d": 15, "Cu 3d": 2, "the rest": 32}, "states_at_the_fermi_level_per_eV_per_atom_of_its_element": {"Sc 3d": 0.74, "Pd 4d": 0.18, "Cu 3d": 0.12}}, "ground_state": {"method": "r²SCAN", "program": "our DFT code", "energy_above_hull_meV_per_atom": 45, "magnetic_order": "none"}, "notes_on_the_results": {"notes": ["Within 1.5 eV of the Fermi level the density of states, per eV and atom and averaged over about 0.1 eV, is highest (1.42) at +1.25 eV. Within 1.5 eV of the Fermi level it is lowest (0.32) at −1.10 eV."]}, "run_times": {"this_property": ["Our DFT code, r²SCAN single point with density of states (12 atoms, 8×8×8 k-mesh, 15×15×15 k-mesh for the density of states): 72 s on 16 vCPUs (AMD EPYC)."]}}